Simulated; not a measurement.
{"formula": "Mg3NiPt2", "space_group": "Cmmm", "property": "optical response and colour of a metal", "method": {"name": "r²SCAN", "program": "dft", "known_error": "In our tests on 21 metals, its reflectance near 633 nm missed the measured one by 4 percentage points in the median, but by 19 to 28 in copper, TiN and AuAl₂, and in an earlier test by 38 in VN."}, "notes": ["The spectrum is that of independent particles, without local fields or spin–orbit coupling. The free electrons' damping isn't calculated, but taken as 0.1 eV. The transitions between bands are smeared by 0.1 eV, and their lifetimes, which would smooth peaks and dips, are left out.", "A reflectance is a flat surface's at normal incidence, and the colour is that of its mirror reflection in daylight. They and ε are means over polarisations. The film is free-standing and has that mean ε, and the sunlight is AM1.5G. The sphere is far smaller than the wavelength, and a value for a range is a mean over photon energy.", "The lowest plasmon is taken as the first energy at which ε₁ rises through zero with an ε₂ under 2, or under 5 if that zero is sharp. The strongest peak of energy loss can lie far higher. Over 8 eV ε₁ often grazes zero, so the plasmon can be many eV wide, and another zero could have counted. Its energy hasn't been tested against measurement."], "structure": {"cell": {"a": 4.153, "b": 12.472, "c": 3.46}, "sites": [["Mg", "2a", 0, 0, 0], ["Mg", "4i", 0, 0.3348, 0], ["Ni", "2c", 0.5, 0, 0.5], ["Pt", "4j", 0, 0.1633, 0.5]], "relaxed_in": "r²SCAN", "starting_structure": "a calculated one from the Alexandria database"}, "values": {"unscreened_plasma_energy_of_free_electrons_eV": 6.33, "least_unscreened_plasma_energy_over_polarisations_eV": 5.8, "polarisation_of_plasmon_and_onset": "along c", "lowest_plasmon_eV": 15.5, "interband_onset_eV": null, "reflectance_percent": {"450 nm": 61, "550 nm": 62, "633 nm": 63, "650 nm": 64}, "permittivity_at_633_nm": {"ε1": -9.1, "ε2": 18}, "interband_ε2": {"0.5 eV": 22, "0.75 eV": 26, "1 eV": 26, "1.25 eV": 24, "1.5 eV": 23, "2 eV": 17, "3 eV": 9.1, "5 eV": 5.1}, "plasmonic_quality_−ε1/ε2_at_633_nm": 0.52, "colour_CIELAB": {"L*": 83, "a*": 0, "b*": 1, "C*": 1}, "sunlight_absorbed_by_an_opaque_piece_percent": 32, "daylight_through_a_10_nm_film_percent": 26, "width_of_hyperbolic_range_eV": 0.0, "absorption_of_a_small_sphere_in_water_um2_per_um3": {"400 to 700 nm": 18, "700 to 1350 nm": 4.8}, "mean_interband_ε2_from_800_to_2500_nm": 24}, "ground_state": {"method": "r²SCAN", "program": "dft", "energy_above_hull_meV_per_atom": 39, "magnetic_order": "none"}, "notes_on_the_results": {"notes": ["The free electrons' plasma energy is 6.33 eV (5.8 along a, 5.9 along b and 7.2 along c). The plasmon is given for light polarised along c, where the crystal conducts best. That polarisation's ε₁ first rises through zero at 7.39 eV, but with an ε₂ of 2.7 that is too damped to count as a plasmon. With such a loss a zero counts only if its width is under a fifth of its energy, and this one's width is 4.86 eV. The lowest zero that is sharp, or has little loss, is the plasmon at 15.50 eV.", "For light polarised along c, the ε₂ of the transitions between bands is already over 1 at 0.3 eV, the lowest energy that is looked at, so no onset is given. A clear window, in which it stays under 1 just above the plasmon, is looked for only where the plasmon lies under 5 eV.", "At 633 nm, by axis, ε is −7.5 + 19i along a, −5.3 + 16i along b and −14 + 17i along c. Depending on the polarisation, it reflects 62% along a, 58% along b and 71% along c, a contrast of 13 points.", "The absorption of a small sphere of it in water has no strong, clear peak between 0.5 and 5 eV, but rises to 92 μm² per μm³ by 5 eV. The sphere's plasmon needs ε₁ near −3.5 and a small ε₂.", "From 7.40 eV to 7.90 eV, ε₁ is negative for one polarisation and positive for another. But to count as hyperbolic it has to be larger in size than ε₂ in both, and no such range is 0.05 eV wide. Within that stretch it comes nearest at 7.66 eV, where ε is −0.17 + 2.6i along a, 0.00 + 2.5i along b and 0.18 + 2.7i along c."]}, "run_times": {"this_property": ["r²SCAN single point with independent-particle optics (6 atoms, 672 k-points, 336-point k-mesh for the optics, 88 bands, k·p interpolation between the k-points): 64 s on 4 vCPUs (AMD EPYC)."]}}